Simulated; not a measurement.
{"material": "amorphous Si₀.₅Ta₀.₅O₁.₉₃N₀.₂₁ on 4H-SiC", "family": "amorphous insulators on GaN and silicon carbide", "design": {"channel": "4H-SiC", "host": "Ta", "guest": "Si", "share": 0.5, "nitrogen": 0.1}, "what": "one periodic stack of amorphous Si₀.₅Ta₀.₅O₁.₉₃N₀.₂₁ and 4H-SiC(0001), with two interfaces", "formula": "Ta16C120H24N8O72Si136", "method": "Quenched from the melt with the learned potential PET-MAD, and partly relaxed in r²SCAN with the channel's inner planes held. The barriers use this stack's line-up, HSE06 edges for the channel, and dielectric-dependent PBE0 edges for the vibrating glass. The channel is two mirrored halves, whose backs are capped with hydrogen and face each other across a gap.", "check_against_measurements": {"summary": "Barriers for holes were compared with 18 photoemission values from three groups, mostly of simple oxides on GaN. A change of insulator within one group's values was 0.63 eV off, against 1.03 eV for predicting no change, but among the metal oxides alone it was hardly better than predicting no change. Barriers for electrons failed the same check (1.6 eV off, no better than no change), and oxynitrides, the interface's own dipole and the other properties are unchecked.", "properties": {"barrier for holes": {"bar": "missed, with an error in a change of 0.63 eV, where 0.5 was allowed and predicting no change gives 1.03", "least_change_taken_as_resolved": "0.65 eV"}}, "failed": {"barrier for electrons": "an error in a change of 1.63 eV, against a bar of 0.50 and 1.60 for predicting no change"}}, "known_limit": "Against 12 measured cases on GaN and SiC, ten of this method's conduction edges were within about 0.8 eV, as often high as low. MgO's was about 3 eV too low, and that of an oxide of Al and Ti 1.5 eV too high. So a change in the barrier for electrons between insulators was no better than predicting none.", "caveats": ["By our own rule, a cell is partly crystallised if its cations' strongest Bragg peak is over half a perfect crystal's. Glassy ones have 0.15 to 0.4 of it, and some lie between.", "The hybrid's gaps of these glasses can miss those of real films by about 2 eV either way. Silica's is 9.9 eV against a measured 8.9 (Afanas'ev and Stesmans, 2000), and MgO's barriers on GaN are 2.3 eV for holes and 0.1 for electrons, against a measured 1.2 and 2.8 (Supardan and colleagues, 2019)."], "against_photoemission": "This very pair wasn't compared. In the check's SiO₂ on 4H-SiC, the insulator's conduction edge over the channel's valence edge is 0.13 eV above one group's measured value, and the barrier for holes is 0.88 eV above one group's measured value. Nitrogen moves the valence edge, and this design may miss by another amount.", "quench_ps": 13.8, "partly_crystallised": false, "strongest_bragg_peak_of_the_cations": 0.201, "barriers_ev": {"electrons": 1.194, "holes": 1.822}, "r2scan_gap_at_one_k_point_ev": 2.547, "largest_force_left_ev_angstrom": 0.051, "structure_from_learned_potential": {"lattice_angstrom": [[9.228, 5.328, 0.0], [-9.228, 5.328, 0.0], [0.0, 0.0, 45.202]], "sites_fractional": [["Si", 0.0058, 0.5112, 0.6091], ["Si", 0.1681, 0.8359, 0.6075], ["Si", 0.9997, 0.0098, 0.608], ["Si", 0.1695, 0.3383, 0.6066], ["Si", 0.331, 0.6704, 0.6075], ["Si", 0.3386, 0.1745, 0.606], ["Si", 0.5063, 0.5004, 0.6062], ["Si", 0.6679, 0.8374, 0.606], ["Si", 0.4975, 0.0016, 0.6042], ["Si", 0.6675, 0.3355, 0.6035], ["Si", 0.8333, 0.6725, 0.6076], ["Si", 0.8263, 0.1691, 0.6049], ["C", 0.1675, 0.6708, 0.5919], ["C", 0.3314, 0.0035, 0.5925], ["C", 0.1691, 0.1709, 0.5929], ["C", 0.3374, 0.5043, 0.5939], ["C", 0.4996, 0.8345, 0.5927], ["C", 0.5024, 0.3364, 0.5906], ["C", 0.6675, 0.6704, 0.5926], ["C", 0.8324, 0.0044, 0.5921], ["C", 0.6642, 0.1691, 0.5901], ["C", 0.8358, 0.5053, 0.5938], ["C", 0.0007, 0.8394, 0.5945], ["C", 0.9994, 0.3379, 0.5944], ["Si", 0.1666, 0.6672, 0.5508], ["Si", 0.3323, 0.0003, 0.5506], ["Si", 0.1669, 0.167, 0.5509], ["Si", 0.3342, 0.5009, 0.5512], ["Si", 0.4996, 0.833, 0.5507], ["Si", 0.5001, 0.3337, 0.5497], ["Si", 0.6667, 0.6672, 0.5507], ["Si", 0.8333, 0.0006, 0.5505], ["Si", 0.6662, 0.1669, 0.5494], ["Si", 0.8346, 0.5016, 0.5511], ["Si", 0.0001, 0.8345, 0.5516], ["Si", 0.0001, 0.3346, 0.5513], ["C", 0.1667, 0.5, 0.5368], ["C", 0.3333, 0.8333, 0.5368], ["C", 0.1667, 1.0, 0.5368], ["C", 0.3333, 0.3333, 0.5368], ["C", 0.5, 0.6667, 0.5368], ["C", 0.5, 0.1667, 0.5368], ["C", 0.6667, 0.5, 0.5368], ["C", 0.8333, 0.8333, 0.5368], ["C", 0.6667, 1.0, 0.5368], ["C", 0.8333, 0.3333, 0.5368], ["C", 0.0, 0.6667, 0.5368], ["C", 0.0, 0.1667, 0.5368], ["Si", 0.1667, 0.5, 0.4949], ["Si", 0.3333, 0.8333, 0.4949], ["Si", 0.1667, 1.0, 0.4949], ["Si", 0.3333, 0.3333, 0.4949], ["Si", 0.5, 0.6667, 0.4949], ["Si", 0.5, 0.1667, 0.4949], ["Si", 0.6667, 0.5, 0.4949], ["Si", 0.8333, 0.8333, 0.4949], ["Si", 0.6667, 1.0, 0.4949], ["Si", 0.8333, 0.3333, 0.4949], ["Si", 0.0, 0.6667, 0.4949], ["Si", 0.0, 0.1667, 0.4949], ["C", 0.1667, 0.6667, 0.4809], ["C", 0.3333, 0.0, 0.4809], ["C", 0.1667, 0.1667, 0.4809], ["C", 0.3333, 0.5, 0.4809], ["C", 0.5, 0.8333, 0.4809], ["C", 0.5, 0.3333, 0.4809], ["C", 0.6667, 0.6667, 0.4809], ["C", 0.8333, 0.0, 0.4809], ["C", 0.6667, 0.1667, 0.4809], ["C", 0.8333, 0.5, 0.4809], ["C", 0.0, 0.8333, 0.4809], ["C", 0.0, 0.3333, 0.4809], ["Si", 0.1667, 0.6667, 0.4391], ["Si", 0.3333, 0.0, 0.4391], ["Si", 0.1667, 0.1667, 0.4391], ["Si", 0.3333, 0.5, 0.4391], ["Si", 0.5, 0.8333, 0.4391], ["Si", 0.5, 0.3333, 0.4391], ["Si", 0.6667, 0.6667, 0.4391], ["Si", 0.8333, 0.0, 0.4391], ["Si", 0.6667, 0.1667, 0.4391], ["Si", 0.8333, 0.5, 0.4391], ["Si", 0.0, 0.8333, 0.4391], ["Si", 0.0, 0.3333, 0.4391], ["C", 1.0, 0.5, 0.4254], ["C", 0.1667, 0.8333, 0.4254], ["C", 0.0, 0.0, 0.4254], ["C", 0.1667, 0.3333, 0.4254], ["C", 0.3333, 0.6667, 0.4254], ["C", 0.3333, 0.1667, 0.4254], ["C", 0.5, 0.5, 0.4254], ["C", 0.6667, 0.8333, 0.4254], ["C", 0.5, 1.0, 0.4254], ["C", 0.6667, 0.3333, 0.4254], ["C", 0.8333, 0.6667, 0.4254], ["C", 0.8333, 0.1667, 0.4254], ["Si", 1.0, 0.5, 0.3835], ["Si", 0.1667, 0.8333, 0.3835], ["Si", 0.0, 0.0, 0.3835], ["Si", 0.1667, 0.3333, 0.3835], ["Si", 0.3333, 0.6667, 0.3835], ["Si", 0.3333, 0.1667, 0.3835], ["Si", 0.5, 0.5, 0.3835], ["Si", 0.6667, 0.8333, 0.3835], ["Si", 0.5, 1.0, 0.3835], ["Si", 0.6667, 0.3333, 0.3835], ["Si", 0.8333, 0.6667, 0.3835], ["Si", 0.8333, 0.1667, 0.3835], ["C", 0.1667, 0.6667, 0.3695], ["C", 0.3333, 0.0, 0.3695], ["C", 0.1667, 0.1667, 0.3695], ["C", 0.3333, 0.5, 0.3695], ["C", 0.5, 0.8333, 0.3695], ["C", 0.5, 0.3333, 0.3695], ["C", 0.6667, 0.6667, 0.3695], ["C", 0.8333, 0.0, 0.3695], ["C", 0.6667, 0.1667, 0.3695], ["C", 0.8333, 0.5, 0.3695], ["C", 0.0, 0.8333, 0.3695], ["C", 0.0, 0.3333, 0.3695], ["H", 0.1667, 0.6667, 0.3458], ["H", 0.3333, 0.0, 0.3458], ["H", 0.1667, 0.1667, 0.3458], ["H", 0.3333, 0.5, 0.3458], ["H", 0.5, 0.8333, 0.3458], ["H", 0.5, 0.3333, 0.3458], ["H", 0.6667, 0.6667, 0.3458], ["H", 0.8333, 0.0, 0.3458], ["H", 0.6667, 0.1667, 0.3458], ["H", 0.8333, 0.5, 0.3458], ["H", 0.0, 0.8333, 0.3458], ["H", 0.0, 0.3333, 0.3458], ["Si", 0.9954, 0.4979, 0.0038], ["Si", 0.1623, 0.8374, 0.0], ["Si", 0.9983, 0.9992, 0.002], ["Si", 0.1597, 0.3301, 0.9987], ["Si", 0.3263, 0.6739, 0.9975], ["Si", 0.3394, 0.1745, 0.9997], ["Si", 0.4991, 0.5034, 0.0009], ["Si", 0.6672, 0.8367, 0.0007], ["Si", 0.4997, 0.0025, 0.0004], ["Si", 0.6685, 0.3432, 0.9974], ["Si", 0.8352, 0.6682, 0.0013], ["Si", 0.8349, 0.1671, 0.0008], ["C", 0.163, 0.6701, 0.0138], ["C", 0.3328, 0.0026, 0.0129], ["C", 0.1679, 0.1684, 0.0131], ["C", 0.3279, 0.5031, 0.0112], ["C", 0.4976, 0.834, 0.0134], ["C", 0.5024, 0.338, 0.0147], ["C", 0.6673, 0.67, 0.0136], ["C", 0.8328, 0.0015, 0.0149], ["C", 0.6679, 0.1721, 0.0121], ["C", 0.8303, 0.5015, 0.0151], ["C", 0.9986, 0.8345, 0.0158], ["C", 0.9991, 0.3318, 0.0153], ["Si", 0.1666, 0.6679, 0.0558], ["Si", 0.3332, 0.0006, 0.0554], ["Si", 0.1674, 0.1674, 0.0555], ["Si", 0.3318, 0.5006, 0.0547], ["Si", 0.4991, 0.833, 0.0555], ["Si", 0.501, 0.334, 0.0558], ["Si", 0.667, 0.6672, 0.0557], ["Si", 0.8331, 0.0002, 0.0563], ["Si", 0.6669, 0.1682, 0.0551], ["Si", 0.8318, 0.4999, 0.0563], ["Si", 0.9999, 0.8332, 0.0566], ["Si", 0.0, 0.3324, 0.0564], ["C", 0.1667, 0.5, 0.0695], ["C", 0.3333, 0.8333, 0.0695], ["C", 0.1667, 1.0, 0.0695], ["C", 0.3333, 0.3333, 0.0695], ["C", 0.5, 0.6667, 0.0695], ["C", 0.5, 0.1667, 0.0695], ["C", 0.6667, 0.5, 0.0695], ["C", 0.8333, 0.8333, 0.0695], ["C", 0.6667, 1.0, 0.0695], ["C", 0.8333, 0.3333, 0.0695], ["C", 0.0, 0.6667, 0.0695], ["C", 0.0, 0.1667, 0.0695], ["Si", 0.1667, 0.5, 0.1114], ["Si", 0.3333, 0.8333, 0.1114], ["Si", 0.1667, 1.0, 0.1114], ["Si", 0.3333, 0.3333, 0.1114], ["Si", 0.5, 0.6667, 0.1114], ["Si", 0.5, 0.1667, 0.1114], ["Si", 0.6667, 0.5, 0.1114], ["Si", 0.8333, 0.8333, 0.1114], ["Si", 0.6667, 1.0, 0.1114], ["Si", 0.8333, 0.3333, 0.1114], ["Si", 0.0, 0.6667, 0.1114], ["Si", 0.0, 0.1667, 0.1114], ["C", 0.1667, 0.6667, 0.1254], ["C", 0.3333, 0.0, 0.1254], ["C", 0.1667, 0.1667, 0.1254], ["C", 0.3333, 0.5, 0.1254], ["C", 0.5, 0.8333, 0.1254], ["C", 0.5, 0.3333, 0.1254], ["C", 0.6667, 0.6667, 0.1254], ["C", 0.8333, 0.0, 0.1254], ["C", 0.6667, 0.1667, 0.1254], ["C", 0.8333, 0.5, 0.1254], ["C", 0.0, 0.8333, 0.1254], ["C", 0.0, 0.3333, 0.1254], ["Si", 0.1667, 0.6667, 0.1671], ["Si", 0.3333, 0.0, 0.1671], ["Si", 0.1667, 0.1667, 0.1671], ["Si", 0.3333, 0.5, 0.1671], ["Si", 0.5, 0.8333, 0.1671], ["Si", 0.5, 0.3333, 0.1671], ["Si", 0.6667, 0.6667, 0.1671], ["Si", 0.8333, 0.0, 0.1671], ["Si", 0.6667, 0.1667, 0.1671], ["Si", 0.8333, 0.5, 0.1671], ["Si", 0.0, 0.8333, 0.1671], ["Si", 0.0, 0.3333, 0.1671], ["C", 1.0, 0.5, 0.1809], ["C", 0.1667, 0.8333, 0.1809], ["C", 0.0, 0.0, 0.1809], ["C", 0.1667, 0.3333, 0.1809], ["C", 0.3333, 0.6667, 0.1809], ["C", 0.3333, 0.1667, 0.1809], ["C", 0.5, 0.5, 0.1809], ["C", 0.6667, 0.8333, 0.1809], ["C", 0.5, 1.0, 0.1809], ["C", 0.6667, 0.3333, 0.1809], ["C", 0.8333, 0.6667, 0.1809], ["C", 0.8333, 0.1667, 0.1809], ["Si", 1.0, 0.5, 0.2228], ["Si", 0.1667, 0.8333, 0.2228], ["Si", 0.0, 0.0, 0.2228], ["Si", 0.1667, 0.3333, 0.2228], ["Si", 0.3333, 0.6667, 0.2228], ["Si", 0.3333, 0.1667, 0.2228], ["Si", 0.5, 0.5, 0.2228], ["Si", 0.6667, 0.8333, 0.2228], ["Si", 0.5, 1.0, 0.2228], ["Si", 0.6667, 0.3333, 0.2228], ["Si", 0.8333, 0.6667, 0.2228], ["Si", 0.8333, 0.1667, 0.2228], ["C", 0.1667, 0.6667, 0.2368], ["C", 0.3333, 0.0, 0.2368], ["C", 0.1667, 0.1667, 0.2368], ["C", 0.3333, 0.5, 0.2368], ["C", 0.5, 0.8333, 0.2368], ["C", 0.5, 0.3333, 0.2368], ["C", 0.6667, 0.6667, 0.2368], ["C", 0.8333, 0.0, 0.2368], ["C", 0.6667, 0.1667, 0.2368], ["C", 0.8333, 0.5, 0.2368], ["C", 0.0, 0.8333, 0.2368], ["C", 0.0, 0.3333, 0.2368], ["H", 0.1667, 0.6667, 0.2604], ["H", 0.3333, 0.0, 0.2604], ["H", 0.1667, 0.1667, 0.2604], ["H", 0.3333, 0.5, 0.2604], ["H", 0.5, 0.8333, 0.2604], ["H", 0.5, 0.3333, 0.2604], ["H", 0.6667, 0.6667, 0.2604], ["H", 0.8333, 0.0, 0.2604], ["H", 0.6667, 0.1667, 0.2604], ["H", 0.8333, 0.5, 0.2604], ["H", 0.0, 0.8333, 0.2604], ["H", 0.0, 0.3333, 0.2604], ["O", 0.1695, 0.8372, 0.7613], ["N", 0.3029, 0.8853, 0.8379], ["Si", 0.6381, 0.4714, 0.7232], ["Si", 0.6233, 0.1417, 0.6597], ["O", 0.3426, 0.2941, 0.743], ["Si", 0.4807, 0.334, 0.8303], ["O", 0.2285, 0.6412, 0.8763], ["O", 0.9503, 0.8328, 0.917], ["O", 0.426, 0.847, 0.7799], ["O", 0.2204, 0.3342, 0.8834], ["O", 0.0996, 0.5101, 0.6976], ["Ta", 0.386, 0.4556, 0.772], ["N", 0.7932, 0.7119, 0.7898], ["O", 0.78, 0.1552, 0.6409], ["O", 0.6696, 0.0711, 0.688], ["O", 0.4394, 0.3642, 0.9166], ["O", 0.1779, 0.3398, 0.6428], ["O", 0.3639, 0.2041, 0.642], ["O", 0.5041, 0.9962, 0.9638], ["Ta", 0.82, 0.6185, 0.8212], ["O", 0.3549, 0.7607, 0.6976], ["N", 0.4934, 0.8062, 0.9108], ["O", 0.0496, 0.6326, 0.921], ["O", 0.1415, 0.0209, 0.7295], ["O", 0.973, 0.0764, 0.8554], ["Si", 0.1048, 0.2005, 0.6644], ["O", 0.704, 0.1198, 0.9162], ["Si", 0.4476, 0.6994, 0.7131], ["Si", 0.7004, 0.2147, 0.8881], ["Ta", 0.0312, 0.4259, 0.8018], ["O", 0.5308, 0.1919, 0.682], ["O", 0.9779, 0.1271, 0.9129], ["O", 0.8201, 0.6752, 0.6438], ["Si", 0.5099, 0.3175, 0.6614], ["O", 0.988, 0.9769, 0.9659], ["O", 0.9703, 0.1888, 0.6846], ["O", 0.1479, 0.9978, 0.8782], ["Ta", 0.1834, 0.6906, 0.6714], ["Ta", 0.2664, 0.8176, 0.7941], ["O", 0.0758, 0.372, 0.8389], ["O", 0.0863, 0.2458, 0.7337], ["O", 0.3704, 0.2033, 0.964], ["Ta", 0.0182, 0.2493, 0.8724], ["O", 0.1885, 0.4129, 0.7806], ["Si", 0.201, 0.1909, 0.7244], ["Si", 0.5018, 0.3554, 0.949], ["O", 0.302, 0.8893, 0.9039], ["N", 0.6468, 0.458, 0.8351], ["Si", 0.9849, 0.2279, 0.9405], ["O", 0.7717, 0.619, 0.7076], ["Si", 0.5552, 0.752, 0.8807], ["O", 0.1778, 0.8286, 0.6434], ["O", 0.5125, 0.6463, 0.6869], ["O", 0.5782, 0.7955, 0.7355], ["Ta", 0.8802, 0.4648, 0.9328], ["Ta", 0.6904, 0.6641, 0.6749], ["Si", 0.3116, 0.7277, 0.847], ["O", 0.3163, 0.674, 0.6432], ["Ta", 0.6537, 0.7594, 0.7728], ["N", 0.6646, 0.3397, 0.7338], ["Si", 0.214, 0.9174, 0.7281], ["O", 0.3942, 0.3318, 0.8017], ["O", 0.5014, 0.0106, 0.64], ["O", 0.7826, 0.1431, 0.7398], ["O", 0.3787, 0.2005, 0.8502], ["O", 0.7317, 0.958, 0.7858], ["O", 0.5753, 0.5413, 0.7477], ["O", 0.673, 0.8514, 0.9645], ["O", 0.7501, 0.3778, 0.9001], ["O", 0.3896, 0.0173, 0.7287], ["O", 0.0217, 0.4909, 0.7599], ["Si", 0.9912, 0.8384, 0.9509], ["O", 0.4819, 0.7768, 0.851], ["O", 0.6843, 0.8451, 0.6425], ["O", 0.9714, 0.472, 0.9689], ["O", 0.9476, 0.5437, 0.8128], ["O", 0.8716, 0.2427, 0.7952], ["O", 0.5968, 0.1169, 0.7734], ["O", 0.5487, 0.4283, 0.6902], ["O", 0.1412, 0.849, 0.9639], ["O", 0.9061, 0.7623, 0.8529], ["O", 0.9709, 0.3509, 0.9206], ["O", 0.7303, 0.8445, 0.8821], ["O", 0.0241, 0.5396, 0.6446], ["O", 0.4922, 0.5778, 0.8827], ["Ta", 0.8125, 0.0133, 0.6708], ["Ta", 0.1151, 0.4354, 0.733], ["N", 0.9916, 0.0442, 0.6451], ["O", 0.8283, 0.2284, 0.8673], ["O", 0.862, 0.6818, 0.9647], ["O", 0.7953, 0.8585, 0.6925], ["O", 0.8452, 0.1542, 0.9641], ["Ta", 0.2634, 0.6955, 0.9188], ["Si", 0.361, 0.45, 0.9019], ["Si", 0.7462, 0.11, 0.7749], ["O", 0.5022, 0.4944, 0.9652], ["O", 0.1419, 0.7997, 0.7016], ["O", 0.2266, 0.6386, 0.816], ["O", 0.6511, 0.3111, 0.6408], ["N", 0.4881, 0.631, 0.7934], ["N", 0.67, 0.3701, 0.9586], ["Ta", 0.6106, 0.9494, 0.9379], ["O", 0.2255, 0.2198, 0.6886], ["O", 0.5366, 0.4831, 0.6418], ["O", 0.3068, 0.7022, 0.9623], ["Ta", 0.6005, 0.1469, 0.7297], ["Ta", 0.9401, 0.9087, 0.8792], ["Ta", 0.3297, 0.0138, 0.8707], ["O", 0.5377, 0.1246, 0.8767], ["O", 0.3255, 0.5552, 0.7338], ["O", 0.1261, 0.3018, 0.9627], ["O", 0.2929, 0.53, 0.9217]]}, "structure_after_r2scan": {"lattice_angstrom": [[9.228, 5.328, 0.0], [-9.228, 5.328, 0.0], [0.0, 0.0, 45.202]], "sites_fractional": [["Si", 0.0071, 0.5075, 0.609], ["Si", 0.1697, 0.8325, 0.6076], ["Si", 0.9992, 0.0052, 0.6073], ["Si", 0.1689, 0.3344, 0.6065], ["Si", 0.3333, 0.6676, 0.6069], ["Si", 0.3384, 0.1706, 0.6053], ["Si", 0.5072, 0.4963, 0.6065], ["Si", 0.6685, 0.8361, 0.6054], ["Si", 0.4978, 0.9979, 0.6035], ["Si", 0.6678, 0.3316, 0.6033], ["Si", 0.8341, 0.6691, 0.6071], ["Si", 0.8266, 0.1656, 0.6052], ["C", 0.1686, 0.6677, 0.5919], ["C", 0.3316, 0.0003, 0.5922], ["C", 0.1691, 0.168, 0.5926], ["C", 0.338, 0.5007, 0.5941], ["C", 0.5001, 0.8317, 0.592], ["C", 0.503, 0.3333, 0.5904], ["C", 0.6677, 0.6677, 0.5927], ["C", 0.8332, 0.0023, 0.5916], ["C", 0.6651, 0.1661, 0.59], ["C", 0.8365, 0.5022, 0.5939], ["C", 0.0018, 0.8361, 0.5944], ["C", 0.9996, 0.3349, 0.5944], ["Si", 0.1667, 0.6667, 0.5508], ["Si", 0.3322, 0.9996, 0.5505], ["Si", 0.1669, 0.1664, 0.5508], ["Si", 0.3345, 0.5002, 0.5513], ["Si", 0.4996, 0.8324, 0.5504], ["Si", 0.5002, 0.3333, 0.5497], ["Si", 0.6665, 0.6666, 0.5508], ["Si", 0.8334, 0.0005, 0.5504], ["Si", 0.6664, 0.1664, 0.5494], ["Si", 0.8347, 0.5009, 0.5511], ["Si", 0.0005, 0.8339, 0.5515], ["Si", 0.9998, 0.3339, 0.5514], ["C", 0.1667, 0.5, 0.5368], ["C", 0.3333, 0.8333, 0.5368], ["C", 0.1667, 1.0, 0.5368], ["C", 0.3333, 0.3333, 0.5368], ["C", 0.5, 0.6667, 0.5368], ["C", 0.5, 0.1667, 0.5368], ["C", 0.6667, 0.5, 0.5368], ["C", 0.8333, 0.8333, 0.5368], ["C", 0.6667, 1.0, 0.5368], ["C", 0.8333, 0.3333, 0.5368], ["C", 0.0, 0.6667, 0.5368], ["C", 0.0, 0.1667, 0.5368], ["Si", 0.1667, 0.5, 0.4949], ["Si", 0.3333, 0.8333, 0.4949], ["Si", 0.1667, 1.0, 0.4949], ["Si", 0.3333, 0.3333, 0.4949], ["Si", 0.5, 0.6667, 0.4949], ["Si", 0.5, 0.1667, 0.4949], ["Si", 0.6667, 0.5, 0.4949], ["Si", 0.8333, 0.8333, 0.4949], ["Si", 0.6667, 1.0, 0.4949], ["Si", 0.8333, 0.3333, 0.4949], ["Si", 0.0, 0.6667, 0.4949], ["Si", 0.0, 0.1667, 0.4949], ["C", 0.1667, 0.6667, 0.4809], ["C", 0.3333, 0.0, 0.4809], ["C", 0.1667, 0.1667, 0.4809], ["C", 0.3333, 0.5, 0.4809], ["C", 0.5, 0.8333, 0.4809], ["C", 0.5, 0.3333, 0.4809], ["C", 0.6667, 0.6667, 0.4809], ["C", 0.8333, 0.0, 0.4809], ["C", 0.6667, 0.1667, 0.4809], ["C", 0.8333, 0.5, 0.4809], ["C", 0.0, 0.8333, 0.4809], ["C", 0.0, 0.3333, 0.4809], ["Si", 0.1667, 0.6667, 0.4391], ["Si", 0.3333, 0.0, 0.4391], ["Si", 0.1667, 0.1667, 0.4391], ["Si", 0.3333, 0.5, 0.4391], ["Si", 0.5, 0.8333, 0.4391], ["Si", 0.5, 0.3333, 0.4391], ["Si", 0.6667, 0.6667, 0.4391], ["Si", 0.8333, 0.0, 0.4391], ["Si", 0.6667, 0.1667, 0.4391], ["Si", 0.8333, 0.5, 0.4391], ["Si", 0.0, 0.8333, 0.4391], ["Si", 0.0, 0.3333, 0.4391], ["C", 1.0, 0.5, 0.4254], ["C", 0.1667, 0.8333, 0.4254], ["C", 0.0, 0.0, 0.4254], ["C", 0.1667, 0.3333, 0.4254], ["C", 0.3333, 0.6667, 0.4254], ["C", 0.3333, 0.1667, 0.4254], ["C", 0.5, 0.5, 0.4254], ["C", 0.6667, 0.8333, 0.4254], ["C", 0.5, 1.0, 0.4254], ["C", 0.6667, 0.3333, 0.4254], ["C", 0.8333, 0.6667, 0.4254], ["C", 0.8333, 0.1667, 0.4254], ["Si", 1.0, 0.5, 0.3835], ["Si", 0.1667, 0.8333, 0.3835], ["Si", 0.0, 0.0, 0.3835], ["Si", 0.1667, 0.3333, 0.3835], ["Si", 0.3333, 0.6667, 0.3835], ["Si", 0.3333, 0.1667, 0.3835], ["Si", 0.5, 0.5, 0.3835], ["Si", 0.6667, 0.8333, 0.3835], ["Si", 0.5, 1.0, 0.3835], ["Si", 0.6667, 0.3333, 0.3835], ["Si", 0.8333, 0.6667, 0.3835], ["Si", 0.8333, 0.1667, 0.3835], ["C", 0.1667, 0.6667, 0.3695], ["C", 0.3333, 0.0, 0.3695], ["C", 0.1667, 0.1667, 0.3695], ["C", 0.3333, 0.5, 0.3695], ["C", 0.5, 0.8333, 0.3695], ["C", 0.5, 0.3333, 0.3695], ["C", 0.6667, 0.6667, 0.3695], ["C", 0.8333, 0.0, 0.3695], ["C", 0.6667, 0.1667, 0.3695], ["C", 0.8333, 0.5, 0.3695], ["C", 0.0, 0.8333, 0.3695], ["C", 0.0, 0.3333, 0.3695], ["H", 0.1667, 0.6667, 0.3458], ["H", 0.3333, 0.0, 0.3458], ["H", 0.1667, 0.1667, 0.3458], ["H", 0.3333, 0.5, 0.3458], ["H", 0.5, 0.8333, 0.3458], ["H", 0.5, 0.3333, 0.3458], ["H", 0.6667, 0.6667, 0.3458], ["H", 0.8333, 0.0, 0.3458], ["H", 0.6667, 0.1667, 0.3458], ["H", 0.8333, 0.5, 0.3458], ["H", 0.0, 0.8333, 0.3458], ["H", 0.0, 0.3333, 0.3458], ["Si", 0.995, 0.4955, 0.0025], ["Si", 0.1625, 0.8336, 1.0], ["Si", 0.9987, 0.9962, 0.002], ["Si", 0.1601, 0.3268, 0.9993], ["Si", 0.3306, 0.6705, 0.9964], ["Si", 0.3378, 0.1698, 0.0004], ["Si", 0.4985, 0.4982, 0.0001], ["Si", 0.6664, 0.8336, 0.0009], ["Si", 0.497, 0.9993, 0.9999], ["Si", 0.669, 0.3384, 0.9975], ["Si", 0.8335, 0.6658, 0.0016], ["Si", 0.8343, 0.1638, 0.0011], ["C", 0.1652, 0.6667, 0.0126], ["C", 0.3312, 0.9992, 0.0134], ["C", 0.1673, 0.1652, 0.0136], ["C", 0.3292, 0.5002, 0.011], ["C", 0.4975, 0.8319, 0.0134], ["C", 0.5023, 0.3348, 0.0147], ["C", 0.6652, 0.6661, 0.0135], ["C", 0.8327, 0.9979, 0.0148], ["C", 0.6667, 0.1679, 0.0122], ["C", 0.831, 0.4995, 0.0148], ["C", 0.9987, 0.8317, 0.0158], ["C", 0.999, 0.3307, 0.0151], ["Si", 0.167, 0.6671, 0.0552], ["Si", 0.3327, 0.9998, 0.0555], ["Si", 0.1671, 0.1666, 0.0556], ["Si", 0.3321, 0.5003, 0.0546], ["Si", 0.499, 0.8325, 0.0553], ["Si", 0.5011, 0.3336, 0.0558], ["Si", 0.6664, 0.6664, 0.0556], ["Si", 0.833, 0.9994, 0.0562], ["Si", 0.6666, 0.1674, 0.055], ["Si", 0.8319, 0.4994, 0.056], ["Si", 1.0, 0.8329, 0.0565], ["Si", 0.9999, 0.3325, 0.0562], ["C", 0.1667, 0.5, 0.0695], ["C", 0.3333, 0.8333, 0.0695], ["C", 0.1667, 1.0, 0.0695], ["C", 0.3333, 0.3333, 0.0695], ["C", 0.5, 0.6667, 0.0695], ["C", 0.5, 0.1667, 0.0695], ["C", 0.6667, 0.5, 0.0695], ["C", 0.8333, 0.8333, 0.0695], ["C", 0.6667, 1.0, 0.0695], ["C", 0.8333, 0.3333, 0.0695], ["C", 0.0, 0.6667, 0.0695], ["C", 0.0, 0.1667, 0.0695], ["Si", 0.1667, 0.5, 0.1114], ["Si", 0.3333, 0.8333, 0.1114], ["Si", 0.1667, 1.0, 0.1114], ["Si", 0.3333, 0.3333, 0.1114], ["Si", 0.5, 0.6667, 0.1114], ["Si", 0.5, 0.1667, 0.1114], ["Si", 0.6667, 0.5, 0.1114], ["Si", 0.8333, 0.8333, 0.1114], ["Si", 0.6667, 1.0, 0.1114], ["Si", 0.8333, 0.3333, 0.1114], ["Si", 0.0, 0.6667, 0.1114], ["Si", 0.0, 0.1667, 0.1114], ["C", 0.1667, 0.6667, 0.1254], ["C", 0.3333, 0.0, 0.1254], ["C", 0.1667, 0.1667, 0.1254], ["C", 0.3333, 0.5, 0.1254], ["C", 0.5, 0.8333, 0.1254], ["C", 0.5, 0.3333, 0.1254], ["C", 0.6667, 0.6667, 0.1254], ["C", 0.8333, 0.0, 0.1254], ["C", 0.6667, 0.1667, 0.1254], ["C", 0.8333, 0.5, 0.1254], ["C", 0.0, 0.8333, 0.1254], ["C", 0.0, 0.3333, 0.1254], ["Si", 0.1667, 0.6667, 0.1671], ["Si", 0.3333, 0.0, 0.1671], ["Si", 0.1667, 0.1667, 0.1671], ["Si", 0.3333, 0.5, 0.1671], ["Si", 0.5, 0.8333, 0.1671], ["Si", 0.5, 0.3333, 0.1671], ["Si", 0.6667, 0.6667, 0.1671], ["Si", 0.8333, 0.0, 0.1671], ["Si", 0.6667, 0.1667, 0.1671], ["Si", 0.8333, 0.5, 0.1671], ["Si", 0.0, 0.8333, 0.1671], ["Si", 0.0, 0.3333, 0.1671], ["C", 1.0, 0.5, 0.1809], ["C", 0.1667, 0.8333, 0.1809], ["C", 0.0, 0.0, 0.1809], ["C", 0.1667, 0.3333, 0.1809], ["C", 0.3333, 0.6667, 0.1809], ["C", 0.3333, 0.1667, 0.1809], ["C", 0.5, 0.5, 0.1809], ["C", 0.6667, 0.8333, 0.1809], ["C", 0.5, 1.0, 0.1809], ["C", 0.6667, 0.3333, 0.1809], ["C", 0.8333, 0.6667, 0.1809], ["C", 0.8333, 0.1667, 0.1809], ["Si", 1.0, 0.5, 0.2228], ["Si", 0.1667, 0.8333, 0.2228], ["Si", 0.0, 0.0, 0.2228], ["Si", 0.1667, 0.3333, 0.2228], ["Si", 0.3333, 0.6667, 0.2228], ["Si", 0.3333, 0.1667, 0.2228], ["Si", 0.5, 0.5, 0.2228], ["Si", 0.6667, 0.8333, 0.2228], ["Si", 0.5, 1.0, 0.2228], ["Si", 0.6667, 0.3333, 0.2228], ["Si", 0.8333, 0.6667, 0.2228], ["Si", 0.8333, 0.1667, 0.2228], ["C", 0.1667, 0.6667, 0.2368], ["C", 0.3333, 0.0, 0.2368], ["C", 0.1667, 0.1667, 0.2368], ["C", 0.3333, 0.5, 0.2368], ["C", 0.5, 0.8333, 0.2368], ["C", 0.5, 0.3333, 0.2368], ["C", 0.6667, 0.6667, 0.2368], ["C", 0.8333, 0.0, 0.2368], ["C", 0.6667, 0.1667, 0.2368], ["C", 0.8333, 0.5, 0.2368], ["C", 0.0, 0.8333, 0.2368], ["C", 0.0, 0.3333, 0.2368], ["H", 0.1667, 0.6667, 0.2604], ["H", 0.3333, 0.0, 0.2604], ["H", 0.1667, 0.1667, 0.2604], ["H", 0.3333, 0.5, 0.2604], ["H", 0.5, 0.8333, 0.2604], ["H", 0.5, 0.3333, 0.2604], ["H", 0.6667, 0.6667, 0.2604], ["H", 0.8333, 0.0, 0.2604], ["H", 0.6667, 0.1667, 0.2604], ["H", 0.8333, 0.5, 0.2604], ["H", 0.0, 0.8333, 0.2604], ["H", 0.0, 0.3333, 0.2604], ["O", 0.1592, 0.8238, 0.7611], ["N", 0.2897, 0.8224, 0.8318], ["Si", 0.6527, 0.4437, 0.7225], ["Si", 0.6227, 0.1292, 0.6592], ["O", 0.3506, 0.2716, 0.7391], ["Si", 0.4799, 0.2726, 0.8264], ["O", 0.2268, 0.5969, 0.8728], ["O", 0.9581, 0.8199, 0.9171], ["O", 0.3887, 0.7839, 0.7708], ["O", 0.22, 0.2779, 0.8808], ["O", 0.1061, 0.5004, 0.6986], ["Ta", 0.3949, 0.4198, 0.7706], ["N", 0.7983, 0.6636, 0.7907], ["O", 0.781, 0.1498, 0.6414], ["O", 0.6614, 0.0511, 0.6872], ["O", 0.4423, 0.3379, 0.9163], ["O", 0.1739, 0.3323, 0.6427], ["O", 0.3641, 0.1972, 0.6412], ["O", 0.4867, 0.9869, 0.9638], ["Ta", 0.8174, 0.554, 0.8204], ["O", 0.3616, 0.7416, 0.6984], ["N", 0.4802, 0.7469, 0.9084], ["O", 0.0379, 0.5983, 0.9161], ["O", 0.1382, 0.0054, 0.7273], ["O", 0.9625, 0.0129, 0.8562], ["Si", 0.0998, 0.1903, 0.6636], ["O", 0.6748, 0.0534, 0.9171], ["Si", 0.458, 0.6798, 0.7122], ["Si", 0.6878, 0.1564, 0.8887], ["Ta", 0.0488, 0.3823, 0.8033], ["O", 0.5267, 0.1762, 0.6808], ["O", 0.9877, 0.1156, 0.9153], ["O", 0.8244, 0.6695, 0.6435], ["Si", 0.5103, 0.3045, 0.6608], ["O", 0.9913, 0.9738, 0.9657], ["O", 0.9664, 0.1759, 0.6842], ["O", 0.1368, 0.9233, 0.8711], ["Ta", 0.1901, 0.683, 0.6708], ["Ta", 0.2254, 0.7304, 0.7869], ["O", 0.0634, 0.312, 0.8395], ["O", 0.0942, 0.238, 0.7315], ["O", 0.3668, 0.1927, 0.9647], ["Ta", 0.0122, 0.186, 0.8739], ["O", 0.1952, 0.3687, 0.7791], ["Si", 0.202, 0.1754, 0.7219], ["Si", 0.5009, 0.3408, 0.9495], ["O", 0.3054, 0.844, 0.9005], ["N", 0.6481, 0.3846, 0.8323], ["Si", 0.986, 0.2139, 0.9425], ["O", 0.7852, 0.5949, 0.7075], ["Si", 0.5497, 0.7028, 0.8787], ["O", 0.182, 0.8223, 0.6435], ["O", 0.5204, 0.6324, 0.6845], ["O", 0.589, 0.7623, 0.7352], ["Ta", 0.8701, 0.4344, 0.9309], ["Ta", 0.6989, 0.6429, 0.6759], ["Si", 0.3156, 0.6812, 0.8431], ["O", 0.323, 0.6706, 0.6428], ["Ta", 0.6661, 0.7189, 0.7721], ["N", 0.6806, 0.3115, 0.7322], ["Si", 0.2132, 0.9039, 0.7285], ["O", 0.4007, 0.2909, 0.7985], ["O", 0.501, 0.0013, 0.6392], ["O", 0.7747, 0.0887, 0.736], ["O", 0.3665, 0.1354, 0.8442], ["O", 0.7425, 0.92, 0.7842], ["O", 0.5875, 0.5101, 0.7473], ["O", 0.6652, 0.8404, 0.9642], ["O", 0.732, 0.3188, 0.9006], ["O", 0.3893, 0.0014, 0.7287], ["O", 0.0996, 0.5322, 0.7645], ["Si", 0.9902, 0.8315, 0.9517], ["O", 0.4864, 0.7398, 0.8489], ["O", 0.6851, 0.8485, 0.6416], ["O", 0.9697, 0.4723, 0.9674], ["O", 0.9576, 0.4975, 0.8117], ["O", 0.8897, 0.2131, 0.7878], ["O", 0.6051, 0.0783, 0.7723], ["O", 0.5584, 0.4139, 0.6903], ["O", 0.1382, 0.8369, 0.9636], ["O", 0.8902, 0.6755, 0.855], ["O", 0.9638, 0.3276, 0.9218], ["O", 0.7248, 0.7819, 0.8795], ["O", 0.029, 0.5341, 0.6448], ["O", 0.4765, 0.5269, 0.878], ["Ta", 0.8097, 0.996, 0.6712], ["Ta", 0.1334, 0.431, 0.733], ["N", 0.9885, 0.0352, 0.6444], ["O", 0.8258, 0.1719, 0.8707], ["O", 0.8545, 0.6822, 0.9652], ["O", 0.8018, 0.8397, 0.6914], ["O", 0.8481, 0.1524, 0.9651], ["Ta", 0.2506, 0.6469, 0.9138], ["Si", 0.353, 0.4047, 0.8993], ["Si", 0.7535, 0.0681, 0.7716], ["O", 0.5, 0.4823, 0.9643], ["O", 0.1491, 0.787, 0.7016], ["O", 0.2355, 0.5751, 0.8153], ["O", 0.6516, 0.3033, 0.6405], ["N", 0.4958, 0.5969, 0.7916], ["N", 0.6687, 0.3585, 0.9586], ["Ta", 0.5554, 0.8883, 0.939], ["O", 0.2239, 0.206, 0.6865], ["O", 0.5415, 0.474, 0.6419], ["O", 0.3337, 0.6974, 0.9595], ["Ta", 0.6003, 0.1138, 0.7292], ["Ta", 0.9312, 0.8389, 0.8765], ["Ta", 0.3255, 0.9546, 0.8642], ["O", 0.5356, 0.0697, 0.8719], ["O", 0.3381, 0.5268, 0.7315], ["O", 0.129, 0.2953, 0.9635], ["O", 0.2751, 0.4788, 0.9184]]}, "definitions": "The barrier for holes is the channel's valence edge less the insulator's, and that for electrons is the insulator's conduction edge less the channel's. By our own rule, the glass's valence edge passes over one filled level for every 20 anions, which in oxides usually puts it 0.2 to 0.7 eV under the highest, and with nitrogen can put it further. Its conduction edge passes over up to as many empty levels that are spread over fewer than ten atoms.", "run_times": ["r²SCAN and HSE06 on the channel's crystal (8 atoms): 8 s on 16 vCPUs (Intel Xeon).", "melt, quench and vibrations of the glass with PET-MAD, 6 runs (107 atoms): 2,102 to 2,209 s each on 4 vCPUs (AMD EPYC).", "r²SCAN relaxation of the glass in the DFT code, 6 runs (107 atoms): 176 to 230 s each on 16 vCPUs (AMD EPYC, Intel Xeon).", "levels of the glass in the DFT code, once with HSE06 and twice with dielectric-dependent PBE0, 6 runs (107 atoms): 232 to 495 s each on 16 vCPUs (AMD EPYC, Intel Xeon).", "melt and quench of the insulator on the channel with PET-MAD, 10 runs (280 atoms): 1,139 to 3,876 s each on 16 vCPUs (AMD EPYC).", "r²SCAN relaxation of the stack in the DFT code, 10 runs (376 atoms): 168 to 391 s each on 16 vCPUs (AMD EPYC)."]}